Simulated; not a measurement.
{"formula": "MnCr2O4", "space_group": "Fd-3m", "property": "electronic permittivity and Born charges", "method": {"name": "HSE06 perturbation theory, with the ions held, on the structure from r²SCAN+U (U = 1.7 eV on Mn and 1 eV on Cr), in its magnetic order", "program": "dft", "known_error": "In our tests of HSE06 on 15 magnetic insulators, beside four in which it gave no value or didn't finish, the electronic permittivity was typically 6% from the measured one, and no crystal's mean error was much over 10%, except in two compounds of Eu, whose values were 20 and 51% too high."}, "notes": ["The indices and the reflectance, at normal incidence, hold well below the gap and above the vibrations, and the polarisability is by Clausius and Mossotti's relation.", "Tensors have x along a and y in the plane of a and b, and a Born tensor is that of the atom at its site's listed position, with a row for each direction of the field.", "The structure's stability wasn't tested in HSE06.", "The remaining notes are on the crystal's structure and ground state.", "In our tests on oxides, the gap in r²SCAN with a U missed measured ones by 0.5 eV on average, and was about as often too wide as too narrow.", "r²SCAN+U can choose the wrong magnetic order, or give one to a crystal that really has none."], "caution": "The crystal's structure or ground state is in some doubt; see the notes after the results.", "structure": {"origin_choice": 2, "cell": {"a": 8.45}, "sites": [["Mn", "8a", 0.125, 0.125, 0.125], ["Cr", "16d", 0.5, 0.5, 0.5], ["O", "32e", 0.2641, 0.2641, 0.2641]], "relaxed_in": "r²SCAN+U (U = 1.7 eV on Mn and 1 eV on Cr)", "starting_structure": "a measured one from the Crystallography Open Database"}, "values": {"electronic_permittivity": 4.43, "refractive_index": 2.11, "principal_refractive_indices": [2.105, 2.105, 2.105], "birefringence": 0.0, "reflectance_below_the_gap": 0.127, "electronic_polarisability_Å3_per_formula_unit": 9.61, "electronic_permittivity_tensor": [[4.43, 0, 0], [0, 4.43, 0], [0, 0, 4.43]], "born_charges_e": [{"site": "Mn", "mean": 2.3}, {"site": "Cr", "mean": 3.1, "tensor": [[3.1, 0.6, 0.6], [0.6, 3.1, 0.6], [0.6, 0.6, 3.1]]}, {"site": "O", "mean": -2.13, "tensor": [[-2.13, -0.01, -0.01], [-0.01, -2.13, -0.01], [-0.01, -0.01, -2.13]]}]}, "ground_state": {"method": "r²SCAN+U", "program": "dft", "energy_above_hull_meV_per_atom": 0, "magnetic_order": "ferrimagnetic"}, "notes_on_the_results": {"notes": ["The remaining notes are on the crystal's structure and ground state.", "The lowest calculated mixture of competing phases rests on the fitted energy of Cr, with which that metal's compounds are usually off by 0.1 eV for each of its atoms, and seldom by over 0.3. Alloys and other metal-rich compounds of Cr are left out in r²SCAN+U, and one of them might lower the mixture."]}, "run_times": {"this_property": ["HSE06 single point (14 atoms, 3×3×3 k-mesh, spin-polarised): 49 s on 16 vCPUs (Intel Xeon).", "HSE06 DFPT permittivity and Born charges with their ground state (14 atoms, 3×3×3 k-mesh, spin-polarised): 2.2 min on 16 vCPUs (Intel Xeon).", "Together these used 48 vCPU-minutes."]}}